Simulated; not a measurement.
{"formula": "K4Ac3US8", "space_group": "R-3m", "property": "a calculation that gave no result", "of": {"calculation": "an absorption spectrum", "settings": {"gap": "HSE06", "wavelength": 589, "thickness": 500}}, "method": {"name": "an absorption spectrum, for the crystal as relaxed in r²SCAN+rVV10", "program": "dft"}, "notes": ["The remaining notes are on the crystal's structure and ground state.", "A partly filled 5f shell has several states in r²SCAN, and a calculation can end in one that is up to 0.1 eV per atom above the lowest, with another gap and another ranking of the magnetic orders.", "The ground state's moments on uranium are the spins alone, without the orbital moments that spin–orbit coupling brings. The real moments on uranium, and their order, may be quite different, or they may vanish.", "With spin–orbit coupling a gap in r²SCAN+rVV10 is usually too narrow, so it needn't be nearer the real one than the gap without.", "r²SCAN+rVV10 can choose the wrong magnetic order, or give one to a crystal that really has none."], "caution": "The crystal's structure or ground state is in some doubt; see the notes after the results.", "structure": {"cell": {"a": 8.691, "c": 21.868}, "sites": [["K", "3a", 0, 0, 0], ["K", "9e", 0.5, 0, 0], ["Ac", "9d", 0.5, 0, 0.5], ["U", "3b", 0, 0, 0.5], ["S", "6c", 0, 0, 0.2404], ["S", "18h", 0.1605, 0.8395, 0.5714]], "relaxed_in": "r²SCAN+rVV10", "starting_structure": "a calculated one from the Alexandria database"}, "ground_state": {"method": "r²SCAN+rVV10", "program": "dft", "energy_above_hull_meV_per_atom": 12, "magnetic_order": "antiferromagnetic", "kind_of_order_is_decided_in_this_method": false}, "notes_on_the_results": {"notes": ["It was stopped before it finished.", "The remaining notes are on the crystal's structure and ground state.", "The magnetic order is undecided, since the lowest states are too close to rank with confidence. The spins lie 8.7 Å or more apart and hardly couple, so they would be paramagnetic at all but the lowest temperatures.", "The gap depends on the order: in r²SCAN+rVV10 and on the same k-points, another state, with a net moment of 3.0 μB per formula unit, has a gap that is 0.09 eV narrower.", "The ground state's band edges weren't searched for again with spin–orbit coupling, so its gap with that may be too wide.", "In r²SCAN+rVV10, a gap as narrow as this crystal's is often half the real one, or less."]}, "run_times": {"this_calculation": ["r²SCAN+rVV10 single point with independent-particle optics, unfinished (32 atoms, 54 k-points, 263 empty bands, spin-polarised): 5.0 h on 16 vCPUs (Intel Xeon)."]}}